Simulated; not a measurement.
{"series": "The resistivity of foreign atoms on the Ta site of Ta", "what_changes": "the foreign element", "about": "These values are gathered from the members' own records, and the series may have further members that aren't given here. A pair of members is compared in the methods that have both. The methods disagree on it if two put it in opposite orders, each by more than any stated margin, and it's otherwise too close to tell if one is within that margin. Signs are counted likewise. A percentage is null where the mean size is within the margin. Agreement between methods doesn't show that they're right.", "quantities": [{"quantity": "the added resistivity in the dilute limit, in µΩ·cm per at.%, as a mean over directions", "methods_and_checks": ["The cold residual resistivity of a lone relaxed defect, by plane-wave PAW DFT, with no spin–orbit coupling. This method passed its lab check on elemental metals. The main method differed from the measured residual resistivities of 67 solutes and vacancies, in 12 elemental metals, by 30% on average, where our limit for passing is 35%. The 6 vacancies were off by a factor of 1.6 on average (5 too high), and the 12 solutes in cobalt by a factor of 1.6 on average (11 too low). The worst was a magnetic solute, too low by a factor of 4.9 in r²SCAN, but within a quarter in three other functionals. The main method differed from 6 less certain values, among them Ru's only two, by a factor of 2.3 on average. We found no measurement for Rh, Ir or a compound."], "members": [{"member": "H bound to a vacancy on the Ta site", "r²SCAN": 5.87, "PBEsol": 5.44, "RPBE": 5.81, "LAK": 6.84}, {"member": "Li", "r²SCAN": 4.63, "PBEsol": 4.39, "RPBE": 4.66, "LAK": 5.36}, {"member": "Be", "r²SCAN": 5.15, "PBEsol": 4.83, "RPBE": 5.13, "LAK": 5.85}, {"member": "B", "r²SCAN": 5.99, "PBEsol": 5.64, "RPBE": 5.96, "LAK": 6.67}, {"member": "C beside a vacancy on the Ta site", "note": "In r²SCAN it's only metastable, since the same atoms are 0.47 eV lower as a pair: C in a hole 3.9 Å from a vacancy on the Ta site.", "r²SCAN": 8.78, "PBEsol": 8.18, "RPBE": 8.69, "LAK": 10.1}, {"member": "N bound to a vacancy on the Ta site", "r²SCAN": 8.92, "PBEsol": 8.34, "RPBE": 8.84, "LAK": 10.2}, {"member": "O bound to a vacancy on the Ta site", "r²SCAN": 8.11, "PBEsol": 7.54, "RPBE": 8.02, "LAK": 9.34}, {"member": "F bound to a vacancy on the Ta site", "r²SCAN": 6.9, "PBEsol": 6.38, "RPBE": 6.86, "LAK": 8.09}, {"member": "Mg", "r²SCAN": 5.33, "PBEsol": 4.99, "RPBE": 5.34, "LAK": 6.25}, {"member": "Al", "r²SCAN": 5.53, "PBEsol": 5.17, "RPBE": 5.54, "LAK": 6.31}, {"member": "Si", "r²SCAN": 5.41, "PBEsol": 5.12, "RPBE": 5.45, "LAK": 5.97}, {"member": "P", "r²SCAN": 5.69, "PBEsol": 5.4, "RPBE": 5.77, "LAK": 6.32}, {"member": "S bound to a vacancy on the Ta site", "r²SCAN": 6.81, "PBEsol": 6.35, "RPBE": 6.85, "LAK": 7.95}, {"member": "Cl bound to a vacancy on the Ta site", "r²SCAN": 7.27, "PBEsol": 6.69, "RPBE": 7.21, "LAK": 8.53}, {"member": "Ar bound to a vacancy on the Ta site", "r²SCAN": 7.64, "PBEsol": 6.99, "RPBE": 7.56, "LAK": 8.94}, {"member": "Ca", "r²SCAN": 6.02, "PBEsol": 5.43, "RPBE": 5.94, "LAK": 7.35}, {"member": "Sc", "r²SCAN": 2.42, "PBEsol": 2.26, "RPBE": 2.48, "LAK": 2.8}, {"member": "Ti", "note": "Spin–orbit coupling, which these values lack, raises the small cell's by 35%.", "r²SCAN": 0.638, "PBEsol": 0.596, "RPBE": 0.614, "LAK": 0.639}, {"member": "V", "note": "It has a moment only in r²SCAN, and r²SCAN tends to overstate metals' moments.", "r²SCAN": 1.19, "PBEsol": 0.216, "RPBE": 0.215}, {"member": "Cr", "note": "It has a moment only in r²SCAN, and r²SCAN tends to overstate metals' moments.", "r²SCAN": 1.9, "PBEsol": 0.491, "RPBE": 0.509}, {"member": "Mn", "note": "It has a moment only in r²SCAN and RPBE, and r²SCAN tends to overstate metals' moments.", "r²SCAN": 2.44, "PBEsol": 0.933, "RPBE": 1.38}, {"member": "Fe", "note": "It has a moment only in r²SCAN, and r²SCAN tends to overstate metals' moments.", "r²SCAN": 2.78, "PBEsol": 2.17, "RPBE": 2.29}, {"member": "Co", "note": "It has a moment only in r²SCAN, and r²SCAN tends to overstate metals' moments.", "r²SCAN": 3.46, "PBEsol": 2.87, "RPBE": 3.03}, {"member": "Ni", "r²SCAN": 3.58, "PBEsol": 3.37, "RPBE": 3.58, "LAK": 4.16}, {"member": "Cu", "r²SCAN": 4.36, "PBEsol": 4.09, "RPBE": 4.36, "LAK": 5.15}, {"member": "Zn", "r²SCAN": 5.12, "PBEsol": 4.78, "RPBE": 5.11, "LAK": 6.02}, {"member": "Ga", "r²SCAN": 5.65, "PBEsol": 5.28, "RPBE": 5.65, "LAK": 6.51}, {"member": "Ge", "r²SCAN": 5.87, "PBEsol": 5.51, "RPBE": 5.88, "LAK": 6.58}, {"member": "Se", "r²SCAN": 6.59, "PBEsol": 6.2, "RPBE": 6.68, "LAK": 7.45}, {"member": "Br", "r²SCAN": 7.55, "PBEsol": 6.98, "RPBE": 7.53, "LAK": 8.76}, {"member": "Y", "r²SCAN": 4.23, "PBEsol": 3.72, "RPBE": 4.06, "LAK": 5.11}, {"member": "Zr", "note": "Spin–orbit coupling, which these values lack, raises the small cell's by 19%.", "r²SCAN": 1.03, "PBEsol": 0.887, "RPBE": 0.966, "LAK": 1.26}, {"member": "Nb", "note": "Spin–orbit coupling, which these values lack, raises the small cell's by 37%.", "r²SCAN": 0.18, "PBEsol": 0.15, "RPBE": 0.175, "LAK": 0.254}, {"member": "Mo", "note": "Spin–orbit coupling, which these values lack, raises the small cell's by 17%.", "r²SCAN": 0.91, "PBEsol": 0.793, "RPBE": 0.893, "LAK": 1.22}, {"member": "Ru", "r²SCAN": 1.86, "PBEsol": 1.75, "RPBE": 1.87, "LAK": 2.15}, {"member": "Rh", "r²SCAN": 2.3, "PBEsol": 2.18, "RPBE": 2.32, "LAK": 2.64}, {"member": "Pd", "r²SCAN": 3.04, "PBEsol": 2.89, "RPBE": 3.07, "LAK": 3.54}, {"member": "Ag", "r²SCAN": 4.15, "PBEsol": 3.91, "RPBE": 4.17, "LAK": 4.91}, {"member": "Cd", "r²SCAN": 5.38, "PBEsol": 5.01, "RPBE": 5.38, "LAK": 6.41}, {"member": "In", "r²SCAN": 6.29, "PBEsol": 5.83, "RPBE": 6.28, "LAK": 7.43}, {"member": "Sn", "r²SCAN": 6.73, "PBEsol": 6.25, "RPBE": 6.72, "LAK": 7.8}, {"member": "Sb", "r²SCAN": 6.79, "PBEsol": 6.34, "RPBE": 6.78, "LAK": 7.67}, {"member": "Te", "r²SCAN": 6.72, "PBEsol": 6.3, "RPBE": 6.73, "LAK": 7.43}, {"member": "I", "r²SCAN": 6.86, "PBEsol": 6.42, "RPBE": 6.89, "LAK": 7.58}, {"member": "La", "r²SCAN": 4.24, "PBEsol": 3.95, "RPBE": 4.07, "LAK": 4.55}, {"member": "Hf", "r²SCAN": 0.864, "PBEsol": 0.775, "RPBE": 0.86, "LAK": 1.08}, {"member": "W", "r²SCAN": 0.582, "PBEsol": 0.522, "RPBE": 0.57, "LAK": 0.714}, {"member": "Re", "r²SCAN": 1.3, "PBEsol": 1.19, "RPBE": 1.29, "LAK": 1.55}, {"member": "Os", "r²SCAN": 1.76, "PBEsol": 1.64, "RPBE": 1.75, "LAK": 2.05}, {"member": "Ir", "r²SCAN": 2.19, "PBEsol": 2.06, "RPBE": 2.19, "LAK": 2.54}, {"member": "Au", "r²SCAN": 3.9, "PBEsol": 3.66, "RPBE": 3.92, "LAK": 4.61}, {"member": "Pb", "r²SCAN": 7.1, "PBEsol": 6.6, "RPBE": 7.1, "LAK": 8.31}, {"member": "Bi", "r²SCAN": 7.58, "PBEsol": 7.05, "RPBE": 7.57, "LAK": 8.76}], "agreement": {"margin": 0.1, "PBEsol against r²SCAN": {"on_each_member's_sign": {"agree": 53, "disagree": 0}, "on_each_pair's_order": {"agree": 1315, "disagree": 16, "too_close_to_tell": 47}, "mean_difference": -0.398, "mean_absolute_difference_as_percent_of_the_mean_size": 8.7, "mean_absolute_difference_in_changes_between_members_as_percent_of_their_mean_size": 10.4}, "RPBE against r²SCAN": {"on_each_member's_sign": {"agree": 53, "disagree": 0}, "on_each_pair's_order": {"agree": 1319, "disagree": 16, "too_close_to_tell": 43}, "mean_difference": -0.0948, "mean_absolute_difference_as_percent_of_the_mean_size": 2.5, "mean_absolute_difference_in_changes_between_members_as_percent_of_their_mean_size": 7.1}, "LAK against r²SCAN": {"on_each_member's_sign": {"agree": 48, "disagree": 0}, "on_each_pair's_order": {"agree": 1080, "disagree": 2, "too_close_to_tell": 46}, "mean_difference": 0.748, "mean_absolute_difference_as_percent_of_the_mean_size": 15.5, "mean_absolute_difference_in_changes_between_members_as_percent_of_their_mean_size": 16.0}}}]}